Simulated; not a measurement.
{"formula": "SrPdS2", "space_group": "Cmcm", "property": "orbital make-up of the electronic states", "method": {"name": "r²SCAN, with Löwdin's projections of the states", "program": "our DFT code", "known_error": "In our tests on 61 crystals, our DFT code and VASP agreed within 0.05 eV on a centre and 1 point on a share nine times in ten, but another choice of orbitals often changes a share by 10 to 60% of itself, and typically moves a centre by 0.1 eV, or by 0.3 for an early metal's d and 0.7 for a metal's p."}, "notes": ["Our DFT code projects the states on free atoms' orbitals, made orthogonal by Löwdin's method, and our own script averages over energy, so counts and shares are approximate.", "A shell's centre is the mean energy of the middle 80% of its filled states, over all its element's atoms, and its marks are the means around their 10% and 90% points. Its count includes its share of the bonds, so a formally empty shell has one too.", "Energies are from the valence-band top, and states are counted down to −12 eV, or −17 for S 3p. A shell may have gaps between its marks, so its centre is a mean and needn't be a level. Weight in a distant band can pull a mark far out, and the centre too.", "The shares of the highest filled and the lowest empty state are means over any states that are degenerate with them. Those within 0.3 eV can differ, since a flatter band nearby can outweigh that state.", "The rest of the states lies in shells that aren't named, such as most elements' outer s, or in no orbital, as between the atoms. Most metals' empty p shells aren't projected on, so their neighbours' counts and shares take in part of that weight.", "The empty d shell of Sr is projected on for the shares, and not for the counts.", "The d shell of Sr is wide enough to take in part of the neighbours' states, so its weight in the filled states can be too high."], "values": {"filled_shells": {"Pd 4d": {"electrons_per_atom": 8.9, "centre_eV": -2.76, "lower_mark_eV": -4.9, "upper_mark_eV": -0.9}, "S 3p": {"electrons_per_atom": 4.9, "centre_eV": -2.91, "lower_mark_eV": -5.0, "upper_mark_eV": -0.8}}, "shares_within_0.3_eV_of_the_valence_band_top_percent": {"Pd 4d": 70, "S 3p": 22, "Sr 4d": 6, "the rest": 2}, "shares_within_0.3_eV_of_the_conduction_band_bottom_percent": {"S 3p": 49, "Pd 4d": 33, "Sr 4d": 11, "the rest": 8}, "shares_of_the_highest_filled_state_percent": {"Pd 4d": 73, "S 3p": 18, "Sr 4d": 8, "the rest": 1}, "shares_of_the_lowest_empty_state_percent": {"S 3p": 43, "Pd 4d": 34, "Sr 4d": 21, "the rest": 1}}, "structure": {"cell": {"a": 6.716, "b": 9.944, "c": 5.629}, "sites": [["Sr", "4c", 0, 0.3515, 0.25], ["Pd", "4a", 0, 0, 0], ["S", "8g", 0.2417, 0.1008, 0.25]], "relaxed_in": "r²SCAN", "starting_structure": "a calculated one from the Open Quantum Materials Database"}, "ground_state": {"method": "r²SCAN", "program": "our DFT code", "energy_above_hull_meV_per_atom": 91, "magnetic_order": "none"}, "notes_on_the_results": {"notes": ["The remaining notes are on the crystal's structure and ground state.", "At its size, the gap in r²SCAN is typically 20 to 40% too narrow, by our tests, and can be under half the real one."]}, "run_times": {"this_property": ["Our DFT code, r²SCAN single point with density of states, 2 runs (8 atoms, 180 k-points, 10×10×10 k-mesh for the density of states): 12 to 14 s each on 16 vCPUs (AMD EPYC).", "Of these, the runs added for the analysis of the shells (methods run: r²SCAN) used 3.2 vCPU-minutes.", "Of these, the runs added for the analysis of the band edges (methods run: r²SCAN) used 3.7 vCPU-minutes.", "A calculation may also rest on runs that weren't added for it."]}}